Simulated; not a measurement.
{"formula": "Sc2PdSe", "space_group": "Cmcm", "property": "electric field gradients and quadrupole couplings", "method": {"name": "r²SCAN", "program": "dft", "known_error": "In our tests on 74 crystals, 83 quadrupole couplings of various elements lay typically 10% from the measured ones, and within 25% four times in five, though small ones can be far off."}, "notes": ["The gradients are for atoms at rest. Vzz is the tensor's principal value of largest size. A coupling is the size of eQVzz/h, for the isotope's tabulated quadrupole moment Q (Stone, IAEA, INDC(NDS)-0833, 2021). A site's number counts its element's sites in the structure's order."], "caution": "Some of these results are doubtful; see the notes after them.", "structure": {"cell": {"a": 3.675, "b": 21.646, "c": 3.959}, "sites": [["Sc", "4c", 0, 0.0653, 0.25], ["Sc", "4c", 0, 0.3226, 0.25], ["Pd", "4c", 0, 0.4531, 0.25], ["Se", "4c", 0, 0.193, 0.25]], "relaxed_in": "r²SCAN", "starting_structure": "a guess, made by putting other elements into a known structure and scaling its cell"}, "values": {"sites": {"Sc1": {"Vzz_1e21_V_per_m2": 0.99, "asymmetry": 0.15, "Vzz_axis": "along b (towards a neighbouring Se)", "isotope": "45Sc", "quadrupole_coupling_size_MHz": 5.29, "highest_NQR_line_MHz": 1.13}, "Sc2": {"Vzz_1e21_V_per_m2": -1.46, "asymmetry": 0.26, "Vzz_axis": "along b (along its bonds to Pd and Se)", "isotope": "45Sc", "quadrupole_coupling_size_MHz": 7.77, "highest_NQR_line_MHz": 1.65}, "Pd": {"Vzz_1e21_V_per_m2": null}, "Se": {"Vzz_1e21_V_per_m2": 2.38, "asymmetry": 0.4}}}, "ground_state": {"method": "r²SCAN", "program": "dft", "energy_above_hull_meV_per_atom": 46, "magnetic_order": "none"}, "notes_on_the_results": {"notes": ["In 10²¹ V/m², Vzz comes out as −14.0 (asymmetry 0.37) at Pd. That isn't given as a value, since it's what is left of large parts that cancel, on which our codes have disagreed.", "At Se, a coarser mesh of k-points may change the gradient by up to a quarter, or by 0.04 × 10²¹ V/m² where it is small."]}, "run_times": {"this_property": ["r²SCAN single point with electric field gradients, 2 runs (8 atoms): 21 s (1,280 k-points) and 36 s (2,700 k-points) on 16 vCPUs (Intel Xeon)."]}}